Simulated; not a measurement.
{"material": "anatase TiO₂ with 1 Hf for Ti in 8 formula units, as a (101) film at −2% biaxial strain", "wanted": "its permittivity, soft modes and gap, as a capacitor's dielectric", "series": ["anatase TiO₂ with 1 M for Ti in 8 formula units, as a (101) film at −2% biaxial strain: M changes", "anatase TiO₂ with 1 Hf for Ti in 8 formula units, as a (hkl) film at −2% biaxial strain: the film's plane changes", "anatase TiO₂ with 1 Hf for Ti in 8 formula units, as a (101) film under biaxial strain: the strain changes"], "method": "Plane-wave PAW DFT in VASP 6.6.1 (a patched build, r10), at 0 K and without spin, in a neutral periodic cell, Ti₇HfO₁₆. It has a cutoff of 600 eV, mostly the GW potentials, a correction for Pulay stress, and 8 k-points, moved a quarter of a step off Γ. The learned potential PET-MAD searched for distortions from 33 shaken starts, and PBEsol relaxed its lowest minimum. Each functional relaxed the atoms and the lattice itself, and went on downhill wherever a vibration at Γ was unstable, alone or with a strain, whose stiffness was taken from the learned potential. So only distortions with this cell's period were tried. The film is a bulk cell with no surfaces, which can stretch and shear out of its plane. Its strain is counted from the stress-free cell's lattice in the same functional, with the shear that its dopants' order gives it, and is positive in tension. Force constants are by central differences: along all 69 directions in PBEsol, and along the soft and polar ones (17 in r²SCAN+rVV10 and 17 in the LDA) in the others, with PBEsol's between the rest. Optical permittivities and Born charges are by perturbation theory, which VASP doesn't have for meta-GGAs. So each permittivity that is labelled r²SCAN+rVV10 has that functional's structure and forces, but PBEsol's optical part and Born charges on that structure. For fields of 1 MV/cm, the atoms are relaxed at fixed strain under the field's forces on their zero-field Born charges, with the symmetry that the field leaves. Gaps are on a finer mesh through Γ. A hybrid's is for the r²SCAN+rVV10 structure, as PBEsol's gap there plus the hybrid's change from it on a coarse mesh. The dielectric-dependent hybrid is PBE0 with its share of exact exchange set to 1 over PBEsol's mean optical permittivity there.", "definitions": "Permittivities are relative and at fixed strain, for one domain with classical ions at 0 K, and have no part from moving walls, hopping defects or carriers. a, b and c are the conventional axes of the ideal anatase structure, as this cell deforms them. Where it shears them, values along a, b and c are along the three perpendicular directions that lie nearest to them. A mean is a third of the trace. A numerical range is for every force constant being 0.1 eV/Å² stiffer or softer, and a permittivity is given as over a value where a direction that carries a dipole is too flat to resolve. The permittivity between two fields is the change in electric displacement over the change in field, each applied to the relaxed cell. An axis's soft mode is the lowest transverse vibration that gives at least a tenth of the ions' permittivity along it, or else the one that gives most. Where several give about a tenth, a slight change in the forces can change which that is. Even with no strain, a film's plane can split equal vibrations, and so their share. A negative frequency is an imaginary one. A polar distortion is one that allows a polarisation which the ions on their ideal sites wouldn't, and may be only a dopant's off-centring. Shifts are from the nearest ideal sites, less the anions' mean shift. Their polarisation has no part from the electrons, and includes that of the atoms that move around a dopant or vacancy, which isn't ferroelectricity. Space groups hold within 0.012 Å, and coordinations are Hoppe's effective ones. A cell's framework is the bonds of the cations on Ti's sites, up to 1.3 times each one's mean length. The cell counts as its phase while it keeps most of the ideal framework's bonds, gains few others, and keeps roughly its shape, so it may be tilted, distorted, or rebuilt around a dopant.", "known_errors": ["Against measurements, where the first method is judged by marks that were set beforehand. In these checks alone, a cell with any polar distortion counts as having a 1/ε of 0, since none of the measured crystals is ferroelectric.", "1/ε of rutile, anatase, SnO₂ and GeO₂ at room temperature, in r²SCAN+rVV10, PBEsol and the LDA: 7 values are off by a mean 27%, 31% and 21%, or with signs −23%, −31% and −19% (mark 20%). That misses.", "1/ε of rutile, titanates and BaZrO₃ under 50 K, in r²SCAN+rVV10, PBEsol and the LDA: 6 values are off by a mean 32%, 49% and 31%, or with signs −27%, −49% and −2.7% (mark 20%). That misses.", "1/ε between undoped oxides or their axes, in r²SCAN+rVV10, PBEsol and the LDA: 20 changes are off by 23%, 24% and 26% of their mean size (mark 50%); the sign is right in 20, 20 and 20 of 20 (mark 80%). That passes. Scored again afterwards, with each polar cell's own permittivity: 20 changes are off by 24%, 26% and 26% of their mean size; the sign is right in 20, 19 and 20 of 20.", "1/ε with doping or alloying, in rutile, perovskites and MgO, where Al in rutile has only a sign, in r²SCAN+rVV10, PBEsol and the LDA: 7 changes are off by 132%, 122% and 136% of their mean size (mark 50%); the sign is right in 8, 5 and 7 of 10 (mark 80%). That misses. Scored again afterwards, with each polar cell's own permittivity: 7 changes are off by 62%, 72% and 63% of their mean size; the sign is right in 8, 6 and 7 of 10.", "Anatase's soft mode under strain, with no measurement on strained rutile, in r²SCAN+rVV10, PBEsol and the LDA: 3 changes are off by 113%, 121% and 62% of their mean size (mark 50%); the sign is right in 3, 3 and 3 of 3 (mark 100%). That misses.", "SrTiO₃'s permittivity between ±1 MV/cm at room temperature, from a fit that is probably extrapolated, and which of two directions in rutile a field lowers more, in r²SCAN+rVV10, PBEsol and the LDA: 1 value is off by 39%, 54% and 17%, or with signs 39%, 54% and 17% (mark 30%); the sign is right in 1, 1 and 1 of 1 (mark 100%). That misses.", "Undoped oxides' soft modes at room temperature, in r²SCAN+rVV10, PBEsol and the LDA: 11 values are off by a mean 17%, 27% and 15%, or with signs −14%, −27% and −9% (mark 15%). That misses.", "Lattice constants from rutile to RuO₂, IrO₂ and SnO₂, in r²SCAN+rVV10, PBEsol and the LDA: 6 changes are off by 10%, 17% and 16% of their mean size (mark 20%); the sign is right in 6, 6 and 6 of 6 (mark 100%). That passes.", "Undoped oxides' lattice constants at room temperature, in r²SCAN+rVV10, PBEsol and the LDA: 12 values are off by a mean 0.2%, 0.3% and 1.2%, or with signs −0.2%, −0.3% and −1.2% (mark 0.5%). That passes.", "Undoped oxides' optical permittivity, which for the first method is PBEsol's on its structure, in r²SCAN+rVV10, PBEsol and the LDA: 7 values are off by a mean 15%, 16% and 15%, or with signs 15%, 16% and 15% (mark 10%). That misses.", "Undoped oxides' gaps, mostly optical ones, in HSE06, the dielectric-dependent hybrid, r²SCAN+rVV10, PBEsol and the LDA: 18 values are off by a mean 8%, 6%, 29%, 42% and 40%, or with signs −2.6%, 3.0%, −29%, −42% and −40% (mark 10%); 11 changes are off by 38%, 20%, 38%, 48% and 43% of their mean size (mark 50%); the sign is right in 10, 11, 10, 9 and 10 of 11 (mark 80%). That passes.", "A ferroelectric cell's permittivity is that of one frozen domain. So a dopant or strain that makes it more polar can lower it here, and yet raise it at room temperature, by bringing the Curie point nearer. No such permittivity has a check against measurements.", "A finer k-mesh moved a soft mode's force constant by up to 0.1 eV/Å² in rutile, anatase and SrTiO₃, which is about 3% of a permittivity of 100, and 30% of one of 1,000. Equivalent axes can differ by as much. Four cases were repeated whole on finer meshes, which moved their gaps by under 1%.", "In the first 63 repeats in Quantum ESPRESSO, with other potentials, PBEsol's 1/ε differed by a median 3%. Soft crystals differed more: KTaO₃'s permittivity was about 330 here and 2,500 there, and BaO's 109 and 75.", "A doped cell is one arrangement, and not an average over them. So the arrangement, and the cell's shape, can decide the sign of a change, and of a trend with the share.", "The learned potential slightly favours polar forms. Of the first 135 cells that were searched again from another seed, two ended lower, by 1 and 4 meV per formula unit. "], "doubts": ["Some of these results are doubtful; see the notes after them."], "static_permittivity_normal_to_the_film": {"r²SCAN+rVV10": 64.4, "PBEsol": 73.6, "LDA": 61.5}, "static_permittivity_along_a_b_c": {"r²SCAN+rVV10": [62.2, 42.4, 24.7], "PBEsol": [70.8, 45.3, 26.3], "LDA": [60.3, 38.9, 23.7]}, "mean_static_permittivity": {"r²SCAN+rVV10": 43.1, "PBEsol": 47.5, "LDA": 41.0}, "principal_static_permittivities": {"r²SCAN+rVV10": [22.0, 42.4, 65.0], "PBEsol": [23.0, 45.3, 74.2], "LDA": [21.7, 38.9, 62.3]}, "optical_permittivity_along_a_b_c": {"PBEsol on the r²SCAN+rVV10 structure": [6.26, 6.62, 5.83], "PBEsol": [6.24, 6.61, 5.83], "LDA": [6.31, 6.64, 5.85]}, "normal to the film": {"static_permittivity's_numerical_range": {"r²SCAN+rVV10": [63.0, 65.9], "PBEsol": [71.6, 75.8], "LDA": [60.1, 63.1]}, "permittivity_between_fields_of_±1_MV_per_cm": {"r²SCAN+rVV10": 66.0, "PBEsol": 78.5, "LDA": 61.5}, "polarisation_gained_in_each_field_uC_per_cm2": {"r²SCAN+rVV10": [5.31, 6.21], "PBEsol": [5.86, 7.87], "LDA": [5.03, 5.68]}, "energy_stored_in_each_field_J_per_cm3": {"r²SCAN+rVV10": [2.6, 3.21], "PBEsol": [2.81, 4.19], "LDA": [2.46, 2.88]}}, "soft_mode_along_a_b_c_per_cm": {"r²SCAN+rVV10": [201, 138, 312], "PBEsol": [103, 132, 301], "LDA": [104, 265, 314]}, "its_share_of_the_ions'_permittivity": {"r²SCAN+rVV10": [0.2, 0.13, 0.31], "PBEsol": [0.11, 0.14, 0.29], "LDA": [0.12, 0.46, 0.25]}, "the_cell's_lowest_and_highest_optical_vibration_per_cm": {"PBEsol": [53, 860]}, "gap_eV": {"r²SCAN+rVV10": 2.61, "PBEsol": 2.23, "LDA": 2.21, "HSE06": 3.77, "dielectric-dependent hybrid": 3.67}, "dielectric-dependent_hybrid's_share_of_exact_exchange": 0.16, "space_group": {"r²SCAN+rVV10": "Cm, whose arrangement is itself polar", "PBEsol": "Cm, whose arrangement is itself polar", "LDA": "Cm, whose arrangement is itself polar"}, "a_b_c_A": {"r²SCAN+rVV10": [3.841, 3.724, 9.605], "PBEsol": [3.837, 3.719, 9.634], "LDA": [3.804, 3.692, 9.56]}, "angles_deg": {"r²SCAN+rVV10": [90.0, 87.5, 90.0], "PBEsol": [90.0, 87.5, 90.0], "LDA": [90.0, 87.3, 90.0]}, "volume_per_formula_unit_A3": {"r²SCAN+rVV10": 34.31, "PBEsol": 34.34, "LDA": 33.53}, "mean_polar_shift_of_Ti_along_a_b_c_A": {"r²SCAN+rVV10": [0.02, 0.0, -0.002], "PBEsol": [0.022, 0.0, -0.001], "LDA": [0.021, 0.0, -0.001]}, "polarisation_of_the_ions'_shifts_by_formal_charges_uC_per_cm2": {"r²SCAN+rVV10": 1.7, "PBEsol": 1.9, "LDA": 1.6}, "as_a_film": {"normal_along_a_b_c": [0.93, 0.0, 0.36], "mean_stress_in_the_plane_GPa": {"r²SCAN+rVV10": -5.4, "PBEsol": -4.9, "LDA": -5.2}, "energy_over_the_stress-free_cell_meV_per_formula_unit": {"r²SCAN+rVV10": 24.1, "PBEsol": 22.5, "LDA": 22.8}}, "what_explains_them_in_r²SCAN+rVV10": {"by_element": {"Ti": {"mean_bond_A": 1.937, "shortest_bond_A": 1.868, "coordination": 5.9, "largest_shift_A": 0.12, "mean_PBEsol_born_charge_along_a_b_c_e": [6.18, 6.64, 5.47]}, "Hf": {"mean_bond_A": 2.039, "shortest_bond_A": 2.003, "coordination": 5.9, "largest_shift_A": 0.08, "mean_PBEsol_born_charge_along_a_b_c_e": [5.68, 5.9, 5.69]}, "O": {"largest_shift_A": 0.17, "mean_PBEsol_born_charge_along_a_b_c_e": [-3.06, -3.28, -2.75]}}, "framework's_bonds": {"ideal": 48, "lost": 0, "new": 0}, "valence_edge": {"over_the_mean_potential_at_the_oxygen_cores_eV": 122.29, "elements'_shares": {"O": 0.97}}, "conduction_edge": {"over_the_mean_potential_at_the_oxygen_cores_eV": 124.9, "elements'_shares": {"Ti": 0.97}}}, "changes": {"from": "anatase TiO₂ with 1 Hf for Ti in 8 formula units, as a (101) film at 0% biaxial strain", "1000 over the static permittivity normal to the film": {"r²SCAN+rVV10": 0.1, "PBEsol": 0.7, "LDA": -1.7, "methods_agree_on_the_sign": "no"}, "1000 over the mean static permittivity": {"r²SCAN+rVV10": 5.3, "PBEsol": 5.9, "LDA": 3.8, "methods_agree_on_the_sign": "yes"}, "the permittivity between fields of ±1 MV/cm normal to the film": {"r²SCAN+rVV10": 3.6, "PBEsol": 7.8, "LDA": 6.8, "methods_agree_on_the_sign": "yes"}, "the gap, in eV": {"r²SCAN+rVV10": 0.07, "PBEsol": 0.08, "LDA": 0.09, "HSE06": 0.08, "dielectric-dependent hybrid": 0.09, "methods_agree_on_the_sign": "yes"}}, "r²SCAN+rVV10_structure": {"cell_A": [[3.839, 3.724, 0.122], [3.839, -3.724, 0.122], [-0.116, 0.0, -9.604]], "fractional_positions": {"Ti": "0.9912 0.4912 0.5046; 0.2573 0.2633 0.2408; 0.9930 0.9939 0.0029; 0.2565 0.7565 0.7547; 0.7604 0.2604 0.7537; 0.7633 0.7573 0.2408; 0.4939 0.4930 0.0029", "Hf": "0.4899 0.9899 0.5021", "O": "0.0198 0.5198 0.2854; 0.0006 0.5006 0.7127; 0.0028 0.0033 0.7950; 0.5141 0.0141 0.2839; 0.2492 0.2486 0.0392; 0.2224 0.2422 0.4483; 0.4999 0.9999 0.7188; 0.0051 0.0089 0.2042; 0.2351 0.7351 0.5509; 0.2444 0.7444 0.9610; 0.5033 0.5028 0.7950; 0.7497 0.2497 0.5505; 0.7486 0.7492 0.0392; 0.7422 0.7224 0.4483; 0.7486 0.2486 0.9609; 0.5089 0.5051 0.2042"}}, "notes_on_the_results": {"doubts": ["In PBEsol the cell is polar, so its permittivity may be a frozen ferroelectric's, and far from that at room temperature."]}, "run_times": ["a search with the learned potential PET-MAD, 2 runs (24 atoms): 65 to 83 s each on 16 vCPUs (AMD EPYC).", "PBEsol relaxation in VASP, 4 runs (24 atoms): 85 to 148 s each on 16 vCPUs (AMD EPYC, Intel Xeon).", "PBEsol forces on displaced atoms in VASP, 5 runs (24 atoms): 1,036 to 1,393 s each on 16 vCPUs (AMD EPYC).", "r²SCAN+rVV10 relaxation in VASP, 2 runs (24 atoms): 1,061 to 1,114 s each on 16 vCPUs (AMD EPYC).", "PBEsol permittivity and Born charges by perturbation theory in VASP, 3 runs (24 atoms): 523 to 680 s each on 16 vCPUs (AMD EPYC, Intel Xeon).", "r²SCAN+rVV10 forces on displaced atoms in VASP, 7 runs (24 atoms): 523 to 1,094 s each on 16 vCPUs (AMD EPYC, Intel Xeon).", "r²SCAN+rVV10 relaxation under constant forces in VASP, 2 runs (24 atoms): 727 to 963 s each on 16 vCPUs (AMD EPYC, Intel Xeon).", "r²SCAN+rVV10 levels on a fine mesh in VASP (24 atoms): 606 s on 16 vCPUs (AMD EPYC).", "PBEsol relaxation under constant forces in VASP, 2 runs (24 atoms): 231 to 246 s each on 16 vCPUs (AMD EPYC).", "PBEsol levels on a fine mesh in VASP, 3 runs (24 atoms): 239 to 278 s each on 16 vCPUs (AMD EPYC, Intel Xeon).", "LDA relaxation in VASP, 2 runs (24 atoms): 214 to 332 s each on 16 vCPUs (AMD EPYC, Intel Xeon).", "LDA forces on displaced atoms in VASP, 4 runs (24 atoms): 75 to 840 s each on 16 vCPUs (AMD EPYC, Intel Xeon).", "LDA permittivity and Born charges by perturbation theory in VASP (24 atoms): 516 s on 16 vCPUs (AMD EPYC).", "LDA relaxation under constant forces in VASP, 2 runs (24 atoms): 172 to 180 s each on 16 vCPUs (AMD EPYC, Intel Xeon).", "LDA levels on a fine mesh in VASP (24 atoms): 371 s on 16 vCPUs (AMD EPYC).", "HSE06 single point in VASP, 2 runs (24 atoms): 934 to 1,076 s each on 32 vCPUs (AMD EPYC).", "dielectric-dependent hybrid single point in VASP (24 atoms): 999 s on 32 vCPUs (AMD EPYC)."]}